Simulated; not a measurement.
{"formula": "CrAsO4", "space_group": "Imma", "property": "surface energy and band edges", "of": {"face": "(1 0 0)", "terminations": ["2.5 O (out of 3 O), with 2 O at 0.85 Å beneath it as cut", "0.5 O (out of 3 O), with CrAsO2 at 1.37 Å beneath it as cut"]}, "method": {"name": "r²SCAN+U (U = 1 eV on Cr) on a slab", "program": "dft"}, "notes": ["The cut shares one plane's atoms unevenly between the two sides, and a face that ends in a whole plane can have very different values.", "The cut breaks 6.9 Cr–O (1.99 to 2.01 Å) and 1.2 As–O (1.71 Å) bonds per nm², for the two new faces together.", "The slab's two sides differ, so its energy and stress are their means, and any pair of numbers is in the order of the terminations.", "With a U, the d or f electrons at a face may have several states, and no other was sought.", "The slab is bare and stoichiometric. A learned potential (PET-OMat) chose its cut.", "The remaining notes are on the crystal's structure and ground state.", "A real form can lie above another if it is made at high pressure or temperature. DFT can also misrank two forms, as r²SCAN puts rutile above anatase, and hcp Co above bcc.", "In our tests on oxides, the gap in r²SCAN with a U missed measured ones by 0.5 eV on average, and was about as often too wide as too narrow.", "r²SCAN+U can choose the wrong magnetic order, or give one to a crystal that really has none."], "caution": "Some of these results are doubtful; see the notes after them.", "structure": {"cell": {"a": 10.622, "b": 13.338, "c": 6.499}, "sites": [["Cr", "4a", 0, 0, 0], ["Cr", "8g", 0.25, 0.1357, 0.25], ["As", "4e", 0, 0.25, 0.061], ["As", "8g", 0.25, 0.5742, 0.25], ["O", "8h", 0, 0.144, 0.9248], ["O", "8i", 0.1287, 0.25, 0.2199], ["O", "16j", 0.1357, 0.0184, 0.2078], ["O", "16j", 0.2146, 0.1414, 0.5452]], "relaxed_in": "r²SCAN+U (U = 1 eV on Cr)", "starting_structure": "a calculated one from the Materials Project", "slab": {"atoms": 108, "thickness_A": 15.9, "surface_cell": {"a": 6.5, "b": 13.34, "gamma": 90.0}}}, "values": {"mean_surface_energy_J_per_m2": null, "ionisation_energy_eV": null, "electron_affinity_eV": null}, "ground_state": {"method": "r²SCAN+U", "program": "dft", "energy_above_hull_meV_per_atom": 17, "magnetic_order": "ferrimagnetic", "kind_of_order_is_decided_in_this_method": false}, "notes_on_the_results": {"notes": ["As cut, the slab has an electric field inside, from a polar cut or from charge that passes between its sides, and it wasn't relaxed. Another termination of this face needn't have one. Such a field tilts a slab's levels, and makes its energy depend on its thickness. So its figures are unreliable, and none is given as a value.", "The remaining notes are on the crystal's structure and ground state.", "The crystal lies 17 meV per atom above another structure of this formula, one from our own calculations in space group Pbcn.", "The magnetic order is undecided, since the lowest states are too close to rank with confidence.", "The gap depends on the order: in r²SCAN+U and on the same k-points, another state, with opposed spins and no net moment, has a gap that is 0.16 eV narrower."], "on_the_method": {"known_error": "None applies, since it gives no value."}}, "run_times": {"this_property": ["The learned potential PET-OMat, first guess at the structure, which DFT may not use (36 atoms): 9 s on 4 vCPUs (Intel Xeon).", "The learned potential PET-OMat, screening and relaxations of candidate slabs, 5 runs: from 2.4 min (at most 96 atoms, 1 face) to 9.5 min (at most 200 atoms, 8 faces) on 16 vCPUs, summing to 26 min.", "r²SCAN+U single point, 31 runs (spin-polarised): from 21 s (36 atoms, 32 k-points) to 21 min (108 atoms, 45 k-points, cell with vacuum) on 16 vCPUs (AMD EPYC), summing to 3.1 h.", "r²SCAN+U relaxation in a fixed cell, 8 runs (spin-polarised, cell with vacuum): from 1.7 min (72 atoms, 6 k-points, 6 steps) to 12 min (108 atoms, 24 k-points, 7 steps) on 16 vCPUs (AMD EPYC), summing to 35 min.", "r²SCAN+U single point with band energies, 3 runs (spin-polarised): from 18 s (36 atoms, 24 k-points, bands at 1 k-point) to 12 min (108 atoms, 54 k-points, bands at 14 k-points, cell with vacuum) on 16 vCPUs (AMD EPYC), summing to 17 min.", "HSE06 single point with band energies (36 atoms, 24 k-points, bands at 3 k-points, spin-polarised): 96 s on 32 vCPUs (AMD EPYC).", "HSE06 single point (72 atoms, 2 k-points, spin-polarised, cell with vacuum): 2.5 min on 16 vCPUs (AMD EPYC).", "HSE06 single point, 2 runs (72 atoms, spin-polarised, cell with vacuum): 11 min (8 k-points) and 29 min (9 k-points) on 32 vCPUs (AMD EPYC).", "Together these used 94 vCPU-hours.", "These runs were for 8 cuts of its faces together."]}}